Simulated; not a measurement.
{"formula": "Rb3FeF6", "space_group": "Fm-3m", "property": "band gap", "method": {"name": "HSE06, without phonons or spin–orbit coupling", "program": "dft", "known_error": "In our tests on 44 magnetic insulators of 3d metals, HSE06 missed the measured gap, mostly an edge of absorption, by 0.7 eV on average, and was usually too wide."}, "notes": ["Whether the gap is direct is judged in the zone of the magnetic cell, which is twice as large as the crystal's primitive cell and folds its bands.", "Excitations within a partly filled d shell can absorb light far below this gap.", "The remaining notes are on the crystal's structure and ground state.", "r²SCAN+U can choose the wrong magnetic order, or give one to a crystal that really has none."], "caution": "The crystal's structure or ground state is in some doubt; see the notes after the results.", "structure": {"cell": {"a": 9.096}, "sites": [["Rb", "4a", 0, 0, 0], ["Rb", "8c", 0.25, 0.25, 0.25], ["Fe", "4b", 0.5, 0.5, 0.5], ["F", "24e", 0.2869, 0, 0]], "relaxed_in": "r²SCAN+U (U = 2.5 eV on Fe)", "starting_structure": "a calculated one from the Materials Cloud three-dimensional crystals database, as copied in the data set Massive Atomic Diversity"}, "values": {"band_gap_eV": 5.4, "gap_type": "direct", "least_direct_gap_eV": 5.4, "sizes_of_the_largest_moments_within_atomic_spheres_μB": {"Fe": 4.12}}, "ground_state": {"method": "r²SCAN+U", "program": "dft", "energy_above_hull_meV_per_atom": 18, "band_gap_eV": 4.06, "magnetic_order": "antiferromagnetic", "kind_of_order_is_decided_in_this_method": false}, "notes_on_the_results": {"notes": ["The remaining notes are on the crystal's structure and ground state.", "The crystal lies 18 meV per atom above another structure of this formula, one built by analogy with a form of Na₃FeF₆, in space group P2_1/c.", "The magnetic order is undecided, since the lowest states are too close to rank with confidence.", "The gap depends on the order: in r²SCAN+U and on the same k-points, another state, with a net moment of 5.0 μB per formula unit, has a gap that is 0.16 eV narrower."]}, "run_times": {"this_property": ["HSE06 single point with band energies (20 atoms, 16 k-points, bands at 2 k-points, spin-polarised): 39 s on 16 vCPUs (AMD EPYC)."]}}